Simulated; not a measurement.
{"formula": "Y2Si", "space_group": "P-62m", "property": "relaxed structure and formation energy", "method": {"name": "r²SCAN", "program": "dft", "known_error": "On alloys and other crystals with few anions or none in our tests, it missed measured formation enthalpies by 0.05 eV per atom and volumes by 1.5% on average. Its competing phases and elements may have used any of our builds. Put on one zero, their energies agreed within 0.13 meV per atom in nine of ten, but about one magnetic run in fifty ended in another state."}, "notes": ["A learned potential took the relaxation's first steps, and DFT finished it. No distortion of lower symmetry was looked for, except any that an order of spins or orbitals brings, so the crystal may be unstable against one.", "The hull is built from a list of measured and predicted phases of these elements, in the same method. Most of those were relaxed by a learned potential and then loosely by DFT, which in a few left the potential's cell as it was.", "In our tests the cohesive energies of 22 transition metals missed by 0.4 eV per atom on average, and a compound carries its elements' errors in proportion.", "The states at the Fermi level are averaged over about 0.1 eV.", "A label such as Y1 counts that element's sites, in the structure's order.", "The formation energy is relative to hcp Y (ferromagnetic in r²SCAN, unlike the real metal; the moments lower that metal by about 40 meV per Y atom) and diamond Si.", "Our list of phases has no other structure of this formula, so none was compared.", "r²SCAN can give a metal moments that are too large, or that the real one lacks, and can choose the wrong order."], "values": {"formation_energy_eV_per_atom": -0.662, "energy_above_hull_meV_per_atom": 35, "cohesive_energy_eV_per_atom": 4.97, "band_gap_eV": 0.0, "states_at_fermi_level_per_eV_per_atom": 0.35, "unenhanced_sommerfeld_coefficient_mJ_per_K2_per_mol_of_atoms": 0.83, "density_g_per_cm3": 4.48, "volume_Å3_per_atom": 25.43, "magnetic_order": "ferromagnetic", "kind_of_order_is_decided_in_this_method": true, "net_moment_μB_per_formula_unit": 1.97, "dimensions_of_bonding": 3, "is_polar": false, "nearest_neighbours_Å": {"Y–Si": 2.92}, "neighbours": {"Y1": "5 Si (4 at 3.19 and 1 at 3.23 Å) and 6 Y (2 at 3.40 and 4 at 3.53 Å)", "Y2": "4 Si (2 at 2.92 and 2 at 2.99 Å) and 8 Y (2 at 3.40, 2 at 3.48 and 4 at 3.53 Å)", "Si1": "9 Y (6 at 2.92 and 3 at 3.23 Å) [tricapped trigonal prism]", "Si2": "9 Y (3 at 2.99 and 6 at 3.19 Å)"}, "lowest_mixture_of_other_formulas": [{"formula": "Y5Si3", "space_group": "P6_3/mcm", "share_of_atoms": 0.889, "formation_energy_eV_per_atom": -0.784, "structure_is_from": "the Materials Project"}, {"formula": "Y", "share_of_atoms": 0.111}], "energy_above_that_mixture_meV_per_atom": 35}, "structure": {"cell": {"a": 7.886, "c": 4.249}, "sites": [["Y", "3f", 0.4094, 0, 0], ["Y", "3g", 0.7454, 0, 0.5], ["Si", "1a", 0, 0, 0], ["Si", "2d", "1/3", "2/3", 0.5]], "relaxed_in": "r²SCAN", "before_relaxation": {"source": "a calculated one from the Open Quantum Materials Database", "space_group": "P-62m", "cell": {"a": 7.872, "c": 4.207}, "sites": [["Y", "3f", 0.4048, 0, 0], ["Y", "3g", 0.738, 0, 0.5], ["Si", "1a", 0, 0, 0], ["Si", "2d", "1/3", "2/3", 0.5]]}}, "run_times": {"relaxation_and_ground_state": ["The learned potential PET-MAD, first guess at the structure, which DFT may not use (9 atoms): 11 s on 4 vCPUs (AMD EPYC).", "r²SCAN single point, 8 runs (9 atoms): from 12 s (225 k-points, light settings) to 43 s (225 k-points, spin-polarised, light settings) on 4 vCPUs (AMD EPYC), summing to 3.5 min.", "r²SCAN single point, 6 runs (spin-polarised): from 16 s (18 atoms, 5×5×5 k-mesh, light settings) to 38 s (18 atoms, 210 k-points) on 16 vCPUs, summing to 2.8 min.", "r²SCAN relaxation, 2 runs (spin-polarised, 5 steps): 15 s (9 atoms, 225 k-points) and 35 s (18 atoms, 84 k-points) on 16 vCPUs (AMD EPYC).", "r²SCAN single point (9 atoms, 225 k-points, spin-polarised, light settings): 56 s on 4 vCPUs (AMD EPYC).", "r²SCAN single point with band energies (9 atoms, 588 k-points, bands at 120 k-points, spin-polarised): 21 s on 16 vCPUs (AMD EPYC).", "Together these used 82 vCPU-minutes."]}}